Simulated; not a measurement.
{"formula": "ScVRh2Sb2", "space_group": "Pmn2_1", "property": "band gap", "method": {"name": "HSE06, without phonons or spin–orbit coupling, but for the values that name the coupling", "program": "dft", "known_error": "In our tests on 13 compounds of Ru, Rh or Os without moments, to which it gave under 2.3 eV, HSE06's gap was always wider than the measured one, by 0.35 eV on average."}, "notes": ["HSE06's band edges were sought on its k-mesh, at points where the ground state's bands lie at or near their edges, and where its own levels pointed to a narrower gap. So a place that symmetry doesn't fix is usually taken from those bands, and is only rough.", "The change that spin–orbit coupling makes to the gap is from HSE06 made self-consistent with it.", "Coordinates of k are in the reciprocal axes of the conventional cell."], "structure": {"cell": {"a": 4.366, "b": 8.651, "c": 6.133}, "sites": [["Sc", "2a", 0, 0.125, 0], ["V", "2a", 0, 0.6221, 0.0225], ["Rh", "2a", 0, 0.3892, 0.2792], ["Rh", "2a", 0, 0.8536, 0.2402], ["Sb", "2a", 0, 0.1232, 0.4958], ["Sb", "2a", 0, 0.627, 0.5325]], "relaxed_in": "r²SCAN", "starting_structure": "a calculated one from the Open Quantum Materials Database"}, "values": {"band_gap_eV": 0.85, "gap_type": "indirect", "valence_top_at": "zone-boundary point k = (0, 0.5, 0)", "conduction_bottom_at": "near k = (0.45, 0, 0)", "least_direct_gap_eV": 1.23, "least_direct_gap_at": "Γ", "band_gap_with_spin_orbit_eV": 0.81, "least_direct_gap_with_spin_orbit_eV": 1.22}, "ground_state": {"method": "r²SCAN", "program": "dft", "energy_above_hull_meV_per_atom": 0, "band_gap_eV": 0.37, "band_gap_with_spin_orbit_eV": 0.35, "magnetic_order": "none"}, "run_times": {"this_property": ["HSE06 single point with band energies, 2 runs (12 atoms): 20 s (16 k-points, bands at 3 k-points) and 45 s (90 k-points, bands at 8 k-points) on 16 vCPUs (AMD EPYC).", "HSE06+SOC single point with band energies (12 atoms, 16 k-points, bands at 3 k-points): 2.5 min on 16 vCPUs (AMD EPYC).", "Together these used 58 vCPU-minutes."]}}